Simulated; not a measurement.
{"formula": "SiC", "space_group": "P3m1", "property": "point defect", "of": {"defect": "interstitial Si"}, "method": {"name": "r²SCAN supercell at one k-point, searched from several starting structures in PBEsol, corrected for its size, and set against HSE06's band edges", "program": "VASP 6.6.1, with our DFT code for the band edges and the permittivity, and pydefect 0.10.1 for the correction", "known_error": "This sort of defect wasn't checked systematically, but donors' levels deeper than 0.1 eV were 0.4 eV from measured ones on average, and anion vacancies' 0.6 eV; formation energies were 0.5 eV off for Schottky and Frenkel pairs, nearly all in halides, and a like calculation of neutral oxygen vacancies was 0.8 eV off."}, "notes": ["Charges from +4 to 0 were calculated, in a supercell of 180 atoms whose images lie 9.2 Å apart. There, at one mean-value k-point, away from Γ, VASP relaxed 24 defect structures with PBEsol, and then, with r²SCAN, the best at each charge that the defect held. A relaxation stops, often at its first step in the second functional, once it is predicted to gain under 4 meV more in the first or 8 meV in the second, and that gain is counted. One that runs out of steps may have up to 50 meV left. The size correction (after Kumagai and Oba) uses a static permittivity of 9.8 to 10.3 by axis.", "Each charge's spin was chosen at a k-point that splits degenerate levels, and in PBEsol unless another came close there, so a higher one may be the true one. Only its likeliest places were calculated, so a lower one may have been missed. Only the nearest neighbours are listed, so longer bonds may be left out.", "The remaining notes are on the crystal's structure and ground state.", "The gap in r²SCAN is typically 20 to 30% too narrow, by our tests."], "caution": "Some of these results are doubtful; see the notes after them.", "values": {"stable_charges": null, "transition_levels": null, "formation_energy_with_fermi_level_at_valence_band_top_eV": null, "formation_energy_with_fermi_level_in_mid_gap_eV": null}, "structure": {"cell": {"a": 3.078, "c": 25.182}, "sites": [["Si", "1a", 0, 0, 0], ["Si", "1a", 0, 0, 0.2001], ["Si", "1a", 0, 0, 0.4001], ["Si", "1a", 0, 0, 0.6002], ["Si", "1b", "1/3", "2/3", 0.1001], ["Si", "1b", "1/3", "2/3", 0.5002], ["Si", "1b", "1/3", "2/3", 0.8001], ["Si", "1c", "2/3", "1/3", 0.3001], ["Si", "1c", "2/3", "1/3", 0.7], ["Si", "1c", "2/3", "1/3", 0.9001], ["C", "1a", 0, 0, 0.075], ["C", "1a", 0, 0, 0.275], ["C", "1a", 0, 0, 0.4751], ["C", "1a", 0, 0, 0.6752], ["C", "1b", "1/3", "2/3", 0.1753], ["C", "1b", "1/3", "2/3", 0.5754], ["C", "1b", "1/3", "2/3", 0.8753], ["C", "1c", "2/3", "1/3", 0.3753], ["C", "1c", "2/3", "1/3", 0.775], ["C", "1c", "2/3", "1/3", 0.9751]], "relaxed_in": "r²SCAN", "starting_structure": "a measured one from the Crystallography Open Database"}, "ground_state": {"method": "r²SCAN", "program": "our DFT code", "energy_above_hull_meV_per_atom": 0, "magnetic_order": "none"}, "notes_on_the_results": {"notes": ["The band edges are HSE06's, by our DFT code, 2.9 eV apart. Aligned by the mean electrostatic potential, HSE06's valence-band top lies 0.49 eV below r²SCAN's, and its conduction-band bottom 0.03 eV above r²SCAN's, whose gap is 2.38 eV with the supercell's settings. Unless it is said below, a deep level stays put while those edges move, so its depth changes by that edge's shift.", "The defect's levels aren't settled, since at a charge of +4 a run didn't finish or didn't settle.", "The study goes on without counting those runs of the defect, so none of the numbers below is settled. As the Fermi level rises through the gap, the defect's charge goes from +4 to +2, then 0. (+4/+2) lies 1.24 eV above the valence-band top and 1.66 eV below the conduction-band bottom. It takes more than one electron at once (negative U), and there the charge +3 lies 0.25 eV higher. (+2/0) lies 2.43 eV above the valence-band top and 0.47 eV below the conduction-band bottom. It takes more than one electron at once (negative U), and there the charge +1 lies 0.18 eV higher.", "At a charge of +2, it has 3 C at 1.87 Å. At a charge of +4, it has 4 C at 1.83 Å. At a charge of 0, it has 3 C at 1.79 to 1.97 Å, and one Si atom has moved 0.7 Å away from it.", "Formation energy, not settled: 7.91 eV with the Fermi level in mid-gap (2.52 eV at the valence-band top and 9.86 eV at the conduction-band bottom), under the conditions of growth that favour the defect most, with a chemical potential, counted from the element at 0 K, of 0.00 eV for Si, in equilibrium with elemental Si. Under the conditions that favour it least, it costs 0.60 eV more.", "At a charge of +3 the defect can capture a hole from the valence-band top, which frees 1.50 eV. Its luminescence isn't settled, since the run at a charge of +4 with the atoms held didn't finish. This capture is at the level (+4/+3), 1.50 eV above the valence-band top and 1.40 eV below the conduction-band bottom. That isn't among the levels above, since the state at a charge of +3 misses being stable by 0.25 eV where it comes nearest. In that state, with one unpaired electron and 43% of the atoms' spin on one Si, it has 3 C at 1.84 Å.", "At a charge of +4 at least one starting structure didn't settle, or rearranged the whole cell, and is left out. No run was made at a negative charge, since the search stops where PBEsol shows no level of the defect's own for more electrons, so such a state isn't ruled out.", "The remaining notes are on the crystal's structure and ground state.", "Another structure of this formula is level with the crystal within the error of its estimate. The estimate rests on a stored DFT result in VASP's r²SCAN, shifted by a fit to the scale of our DFT code's r²SCAN. Only the shift depends on a structure that a learned potential relaxed."]}, "run_times": {"this_property": ["Our DFT code, r²SCAN single point (20 atoms, 64 k-points): 9 s on 4 vCPUs (AMD EPYC 7R13).", "Our DFT code, HSE06 single point (20 atoms, 64 k-points): 28 s on 16 vCPUs (AMD EPYC).", "Our DFT code, r²SCAN single point with band energies (20 atoms, 144 k-points, bands at 4 k-points): 10 s on 4 vCPUs (Intel Xeon 6975P-C).", "Our DFT code, r²SCAN DFPT Γ-point phonons, permittivity and Born charges with their ground state (20 atoms, 64 k-points, further k-points of its own for the field's response): 5 s on one H100 GPU.", "pydefect, finite-size charge corrections, 20 runs: 3 to 5 s each on 4 vCPUs (AMD EPYC), summing to 77 s.", "Its runs, timed or not, include those on the perfect crystal, and any on an element, but not those behind its hull of competing phases."]}}